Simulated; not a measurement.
{"formula": "Hg2BrF", "space_group": "Cm", "property": "one free layer's structure and bands, and the energy to peel it off the crystal", "method": {"name": "r²SCAN+rVV10, with HSE06 for the gap that is marked so", "program": "dft", "known_error": "In our tests its exfoliation energies lay within the wide scatter of measurements for three crystals and 35% under the one measurement for a fourth, the gaps of 11 monolayers were on average a fifth narrower than tunnelling spectra give on a substrate (which itself narrows them), and the ionisation energies of three dichalcogenides were within 0.15 eV of the usual values on a substrate, so that with the narrow gaps their affinities came out 0.4 to 0.6 eV too large, while wide-gap BN's ionisation energy was 1.5 eV too small. Those tests were all without HSE06."}, "notes": ["Energies are for each Å² that the layer has in the crystal.", "A layer's two faces differ, and the crystal's layers all point one way, so the free layer's energy includes that of the field across it, which the crystal lacks.", "Here k is in the reciprocal vectors of the layer's cell.", "The layer is polar, so its ionisation energies and affinities are for its lower face and then its upper one, by the heights in its structure.", "The layer's other figures leave out spin–orbit coupling.", "The layer was relaxed with about 14 Å of vacuum between its images, keeping its symmetry, and wasn't tested for distortions or unstable vibrations. Its cell is converged to about 0.3% by its stress, with any steps made between relaxations in fixed cells.", "The space group and the ground state are the bulk crystal's, as are the sizes of the errors in the later notes, though their warnings about the method hold for the layer too.", "The remaining notes are on the crystal's structure and ground state.", "The gap of a halide in r²SCAN+rVV10 is typically 25 to 35% too narrow, by our tests."], "caution": "Some of these results are doubtful; see the notes after them.", "structure": {"free_layer": {"layer_group_in_its_standard_setting": "cm11", "cell": {"a": 3.887, "b": 6.103, "gamma": 108.57}, "columns": ["element", "x", "y", "height_Å"], "atoms": [["Hg", 0.9996, 0.9992, -0.655], ["Hg", 0.7819, 0.5638, -0.228], ["Br", 0.6041, 0.2082, 1.308], ["F", 0.1762, 0.3523, -1.308]], "relaxed_in": "r²SCAN+rVV10"}, "bulk_crystal": {"cell": {"a": 11.509, "b": 4.071, "c": 4.58, "beta": 104.28}, "sites": [["Hg", "2a", 0, 0, 0], ["Hg", "2a", 0.229, 0, 0.1576], ["Br", "2a", 0.4481, 0, 0.4784], ["F", "2a", 0.8079, 0, 0.915]], "relaxed_in": "r²SCAN+rVV10", "starting_structure": "a calculated one from the Alexandria database"}}, "values": {"exfoliation_energy_meV_per_Å2": 22.2, "exfoliation_energy_meV_per_atom": 130, "layer_band_gap_eV": 2.86, "layer_gap_is_direct": false, "layer_least_direct_gap_eV": 3.01, "layer_valence_top_at": "a point near k = (0.3, 0.35)", "layer_conduction_bottom_at": "k = (0, 0.5)", "layer_band_gap_hse06_eV": 3.46, "layer_band_gap_with_spin_orbit_eV": 2.84, "layer_ionisation_energy_eV": [6.83, 7.14], "layer_electron_affinity_eV": [3.97, 4.29], "layer_step_in_vacuum_level_eV": 0.31, "layer_magnetic_order": "none", "layer_thickness_between_outermost_nuclei_Å": 2.62, "layer_strain_when_freed_percent": {"least": -4.5, "greatest": 0.5}, "layer_spacing_in_the_crystal_Å": 4.44, "shortest_contact_between_layers_Å": 3.08}, "ground_state": {"method": "r²SCAN+rVV10", "program": "dft", "energy_above_hull_meV_per_atom": 74, "magnetic_order": "none"}, "notes_on_the_results": {"notes": ["Where the edges lie is less sure than the gap, since other valleys may come close.", "In HSE06, by the DFT code, at the same positions and without spin–orbit coupling or a dipole correction, the layer's gap is 3.46 eV, indirect by 0.18 eV. The crystal's gap in HSE06 is 2.57 eV.", "In the DFT code's r²SCAN+rVV10, with no dipole correction, the layer's gap is 2.84 eV with spin–orbit coupling and 2.86 eV without.", "The shortest contact between the crystal's layers is Hg–Br, which may be partly a chemical bond, unlike those in the van der Waals crystals of our tests.", "The remaining notes are on the crystal's structure and ground state.", "Another structure of this formula, one from Alexandria in space group Cm too but with its atoms arranged differently, lies 15 meV per atom below the crystal."]}, "run_times": {"this_property": ["r²SCAN+rVV10 single point, 16 runs (4 atoms): from 7 s to 28 s (both of those: 6×6×6 k-mesh) on 4 vCPUs, summing to 4.0 min.", "r²SCAN+rVV10 relaxation in a fixed cell, 6 runs (4 atoms, 36 k-points, cell with vacuum): from 19 s to 39 s (both of those: 5 steps) on 4 vCPUs (Intel Xeon), summing to 2.9 min.", "r²SCAN+rVV10 single point with band energies, 6 runs (4 atoms, cell with vacuum): from 13 s (36 k-points, bands at 67 k-points) to 62 s (24 k-points, bands at 67 k-points) on 4 vCPUs, summing to 2.8 min.", "HSE06 single point with band energies, 2 runs (4 atoms): 19 s (100 k-points, bands at 4 k-points) and 21 s (24 k-points, bands at 2 k-points, cell with vacuum) on 16 vCPUs (Intel Xeon).", "r²SCAN+rVV10+SOC single point with band energies (4 atoms, 15 k-points, bands at 12 k-points, cell with vacuum): 8 s on 16 vCPUs (Intel Xeon).", "Together these used 52 vCPU-minutes."]}}